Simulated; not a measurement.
{"formula": "Tl2PbSnF6", "space_group": "P1", "property": "relaxed structure and formation energy", "method": {"name": "r²SCAN", "program": "dft", "known_error": "On layered and molecular crystals in our tests, it missed measured formation enthalpies by 0.09 eV per atom on average, and without dispersion forces made volumes 4% too large. Its competing phases and elements may have used any of our builds. Put on one zero, their energies agreed within 0.13 meV per atom in nine of ten, but about one magnetic run in fifty ended in another state."}, "notes": ["The values with spin–orbit coupling rest on a further run, with no atom moved. All the others leave it out. In our tests on four compounds of Pb, formation energies lay 0.12 eV per atom below measured enthalpies on average without the coupling, and 0.03 below with it.", "The hull is built from a list of measured and predicted phases of these elements, in the same method. Most of those were relaxed by a learned potential and then loosely by DFT, which in a few left the potential's cell as it was.", "Without spin–orbit coupling, which lowers free atoms of Tl, Pb, Bi and Po, the cohesive energy is too high.", "A label such as Tl1 counts that element's sites, in the structure's order.", "The formation energy is relative to hcp Tl, fcc Pb, grey Sn and F₂ molecules.", "Our list of phases has no other structure of this formula, so none was compared.", "Without spin–orbit coupling, the gap in r²SCAN of a halide of Tl or Pb is typically about 10% too narrow.", "With spin–orbit coupling a gap in r²SCAN is usually too narrow, so it needn't be nearer the real one than the gap without."], "structure": {"cell": {"a": 6.664, "b": 6.111, "c": 6.646, "alpha": 68.47, "beta": 54.4, "gamma": 69.36}, "sites": [["Tl", "1a", 0, 0, 0], ["Tl", "1a", 0.4923, 0.5064, 0.4988], ["Pb", "1a", 0.254, 0.2554, 0.2567], ["Sn", "1a", 0.769, 0.746, 0.7556], ["F", "1a", 0.1232, 0.8922, 0.5614], ["F", "1a", 0.0594, 0.3869, 0.6338], ["F", "1a", 0.43, 0.6008, 0.1166], ["F", "1a", 0.6282, 0.0553, 0.9231], ["F", "1a", 0.5391, 0.1253, 0.3617], ["F", "1a", 0.8838, 0.6035, 0.0167]], "relaxed_in": "r²SCAN", "before_relaxation": {"source": "a calculated one from the Alexandria database", "space_group": "P1", "cell": {"a": 6.391, "b": 6.417, "c": 6.567, "alpha": 66.98, "beta": 62.81, "gamma": 64.15}, "sites": [["Tl", "1a", 0, 0, 0], ["Tl", "1a", 0.494, 0.4941, 0.5024], ["Pb", "1a", 0.244, 0.2553, 0.2645], ["Sn", "1a", 0.7492, 0.7524, 0.7642], ["F", "1a", 0.061, 0.8949, 0.5829], ["F", "1a", 0.0733, 0.4009, 0.6114], ["F", "1a", 0.385, 0.5793, 0.1165], ["F", "1a", 0.5723, 0.0733, 0.9184], ["F", "1a", 0.5801, 0.0888, 0.3826], ["F", "1a", 0.9004, 0.592, 0.0443]]}}, "values": {"formation_energy_eV_per_atom": -2.238, "energy_above_hull_meV_per_atom": 25, "cohesive_energy_eV_per_atom": 3.79, "band_gap_eV": 3.23, "gap_is_direct": false, "least_direct_gap_eV": 3.58, "density_g_per_cm3": 7.0, "volume_Å3_per_atom": 20.13, "magnetic_order": "none", "formation_energy_with_spin_orbit_eV_per_atom": -2.165, "band_gap_with_spin_orbit_eV": 3.04, "least_direct_gap_with_spin_orbit_eV": 3.4, "dimensions_of_bonding": 2, "is_polar": true, "nearest_neighbours_Å": {"Sn–F": 2.08, "Pb–F": 2.19, "Tl–F": 2.63}, "neighbours": {"Tl1 and Tl2": "5 F at 2.63 to 2.80 Å [more F from 3.32 Å]", "Pb": "5 F at 2.19 to 2.46 Å", "Sn": "5 F at 2.08 to 2.39 Å", "F1 and F2": "1 Sn at 2.26 to 2.39 Å, 1 Pb at 2.36 to 2.41 Å and 2 Tl at 2.64 to 2.80 Å", "F3 and F4": "1 Sn at 2.18 to 2.28 Å, 1 Pb at 2.39 to 2.46 Å and 1 Tl at 2.63 to 2.70 Å", "F5": "1 Pb at 2.19 Å and 2 Tl at 2.63 and 2.66 Å", "F6": "1 Sn at 2.08 Å and 2 Tl at 2.72 and 2.74 Å"}, "shortest_distances_of_other_pairs_Å": {"Tl–Sn": 3.72, "Tl–Pb": 3.74}, "lowest_mixture_of_other_formulas": [{"formula": "TlSnF3", "space_group": "Cc", "share_of_atoms": 0.5, "formation_energy_eV_per_atom": -2.239, "structure_is_from": "the Materials Project"}, {"formula": "PbF2", "space_group": "Fm-3m", "share_of_atoms": 0.3, "formation_energy_eV_per_atom": -2.557, "structure_is_from": "the Materials Project"}, {"formula": "TlF", "space_group": "Pbcm", "share_of_atoms": 0.2, "formation_energy_eV_per_atom": -1.882, "structure_is_from": "the Materials Project"}], "energy_above_that_mixture_meV_per_atom": 25}, "notes_on_the_results": {"notes": ["DFT reaches this structure both by itself and after a learned potential has taken the relaxation's first steps. No distortion of lower symmetry was looked for, except any that an order of spins or orbitals brings, so the crystal may be unstable against one.", "Through its 5 F, Tl1 shares a face with 1 Sn, edges with 2 Pb, and corners with 4 Tl (Tl–F–Tl 103 to 112°) and 1 Sn. Through its 5 F, Tl2 shares a face with 1 Pb, edges with 2 Sn, and corners with 4 Tl (Tl–F–Tl 103 to 112°) and 1 Pb. Through its 5 F, Pb shares a face with 1 Tl, edges with 2 Tl, and corners with 1 Tl and 4 Sn. Through its 5 F, Sn shares a face with 1 Tl, edges with 2 Tl, and corners with 1 Tl and 4 Pb.", "The strongest bonds, judged by their lengths, form layers, and the shortest contact between those is Tl–F at 3.32 Å.", "No moments survive from a start with parallel spins.", "The band gap is indirect, from Γ to the zone-boundary point k = (0.5, 0.5, 0). The least direct gap lies at the zone-boundary point k = (0.5, 0.5, 0). Here k is in the reciprocal axes of the conventional cell."]}, "run_times": {"relaxation_and_ground_state": ["The learned potential PET-MAD, first guess at the structure, which DFT may not use (10 atoms): 13 s on 4 vCPUs (AMD EPYC).", "r²SCAN single point, 3 runs (10 atoms): from 18 s (36 k-points) to 50 s (48 k-points, spin-polarised) on 4 vCPUs (Intel Xeon), summing to 1.7 min.", "r²SCAN relaxation, 5 runs (10 atoms): from 6 s (48 k-points, 2 steps) to 35 s (48 k-points, 16 steps) on 16 vCPUs (Intel Xeon), summing to 96 s.", "r²SCAN relaxation, 2 runs (10 atoms): 30 s (3×3×3 k-mesh, 7 steps) and 40 s (36 k-points, 6 steps) on 4 vCPUs (Intel Xeon).", "r²SCAN single point with band energies (10 atoms, 48 k-points, bands at 197 k-points): 18 s on 16 vCPUs (Intel Xeon).", "r²SCAN single point with band energies, 2 runs (10 atoms, 48 k-points): 28 s (bands at 15 k-points) and 39 s (bands at 67 k-points) on 4 vCPUs (Intel Xeon).", "r²SCAN+SOC single point with band energies, 2 runs (10 atoms, 36 k-points): 17 s (bands at 15 k-points) and 22 s (with a search for the band edges over many further k-points) on 16 vCPUs (Intel Xeon).", "Together these used 58 vCPU-minutes."]}}